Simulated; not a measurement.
{"material": "amorphous ZrO₂", "defect": "interstitial C", "method": "These results are calculated by density functional theory, in the hybrid HSE06 unless a key names another functional. The film is modelled by 6 periodic cells, with no surface, which were chosen from 12 for a low energy and a wide gap. First the learned potential PET-MAD-S 1.6 quenched them from the melt at about 70 K/ps, with springs to keep hot anions from pairing. r²SCAN then aged each by keeping whichever of over 100 local disturbances lowered it, and r²SCAN+rVV10 relaxed it to zero stress. Plain r²SCAN then relaxed its atoms once more. Each site is a random hollow of a cell. The film only relaxes about the defect, and isn't melted or annealed with it, so an impurity that was there during growth may be bonded otherwise. The search can move the defect by a bond or more, and to another place at each charge. Our plane-wave PAW DFT code relaxed each charge at fixed volume and spin, first in r²SCAN (500 eV) from distorted starts and from the neighbouring charges' structures, and then in HSE06 (450 eV) from the best of those, at Γ. Spin–orbit coupling and zero-point motion are left out. Charged cells have Kumagai and Oba's correction, and vertical levels that of Gake et al., both in our own code, with the film's dielectric constants from perturbation theory in r²SCAN, at Γ in one to three of its cells.", "known_error": "In our tests, mostly on vacancies, H and main-group guests in oxides and nitrides, a site's thermodynamic level in HSE06 moved by 0.05 eV in VASP at the same structures (root mean square), by 0.2 in a cell four times as large, and by 0.2 with 60% more starts, which moved a mean of six sites by 0.1. Most hardly moved, and a few by 1 eV or more. Those starts moved HSE06's vertical levels by 0.4 eV, and formation energies in both HSE06 and r²SCAN by 0.2, apart from two sites in Si₃N₄. Where we compared them, HSE06's gaps of such cells lay from about 1.5 eV under measured ones (SiO₂ and AlN) to about 1 over (Nb₂O₅), so whether a level near an edge is in a real film's gap isn't settled.", "check_against_measurements": "In HSE06, eleven vertical levels in amorphous oxides were 0.9 eV from measured absorption, photoemission and detrapping energies (root mean square), which misses our bar of 0.6, though an absorption also has the attraction that these leave out. The error in a change was 1.2 eV, against 2.1 for predicting none. HSE06's thermodynamic levels in two silicate glasses failed against redox potentials in melts: under 80% of pairs were in order, and changes were worse than predicting none. A melt compensates each charge and these cells don't, and the errors follow the defect's charge, by about 1 eV for each unit.", "definitions": "A level is the Fermi level at which two relaxed charges are equal in energy, whatever barrier lies between them. A vertical level keeps the atoms of its first charge, and has no attraction between electron and hole. Each method's edges are its own highest filled and lowest empty levels of the same cell with nothing added. They can be tail states, and they and the film's own traps can lie on the miscoordinated atoms that a fast quench leaves. U is the level at which a charge gains an electron less that at which it loses one. It is given only at sites where every carrier is on or beside the defect, and the spin on the C changes in both steps with no bond between anions made or broken, so its mean needn't be the difference of the mean levels. A carrier counts as spread if under about half of it lies in a sphere of 15 atoms' volume. So small a cell can't hold a shallow, hydrogen-like state. A state with no unpaired electron is spin-restricted. Each method has its own state of each charge, which is the lowest that it found, except that one with a spread carrier has to be 0.7 eV lower to count, and one with a carrier trapped elsewhere 0.5 eV. Charges that weren't tried can be lower, as the film itself can trap further carriers. A bond is any contact within 0.45 Å of the covalent radii's sum that no third atom bridges at over 80°. Formation energies have the Fermi level at the method's own valence edge, and exchange atoms with graphite. They leave out what the glass itself gained, where undoing the defect shows a gain. If the C held all the change, its formal valence would be the charge. An atom's spin or share is that in its Voronoi cell.", "charges_tried": ["+4", "+3", "+2", "+1", "0", "−1", "−2", "−3", "−4"], "site": "3 of 6", "place_angstrom": [1.8, 6.83, 7.76], "the_host_cells_atoms_by_number_of_bonds_in_r2scan": {"O": {"2": 2, "3": 44, "4": 26}, "Zr": {"5": 1, "6": 14, "7": 17, "8": 4}}, "structure_before_relaxing_made_from_the_r2scan_host": {"lattice_angstrom": [[10.934, -0.122, 0.162], [-0.114, 11.28, 0.072], [0.161, 0.07, 10.862]], "positions_angstrom": {"O1": [3.13, 9.31, 3.2], "O2": [2.6, 5.38, 9.8], "O3": [5.47, 4.79, 5.38], "O4": [10.8, 6.61, 10.31], "O5": [4.55, 7.03, 3.26], "O6": [2.62, 10.76, 8.12], "O7": [4.6, 0.75, 9.43], "O8": [3.43, 4.46, 2.07], "O9": [6.38, 7.21, 7.99], "O10": [10.29, 1.44, 11.53], "O11": [7.09, 6.42, 3.68], "O12": [6.81, 1.28, 4.74], "O13": [9.45, -0.11, 6.65], "O14": [0.7, 9.49, 3.93], "O15": [7.52, 9.7, 7.96], "O16": [8.4, 7.69, 9.93], "O17": [2.09, 2.19, 8.44], "O18": [2.09, 0.56, 2.9], "O19": [9.95, 2.79, 7.47], "O20": [8.09, 10.7, 4.19], "O21": [4.83, 9.09, 8.9], "O22": [7.8, 10.85, 10.19], "O23": [1.36, 7.56, 6.01], "O24": [4.35, 2.72, 0.36], "O25": [3.5, 4.63, 7.32], "O26": [9.49, 7.07, 3.08], "O27": [10.01, 9.75, 10.71], "O28": [7.24, 2.45, 10.12], "O29": [2.85, 8.97, 0.73], "O30": [9.56, 6.37, 6.43], "O31": [8.59, 5.69, 1.14], "O32": [11.3, 3.45, 9.98], "O33": [6.01, 9.33, 2.89], "O34": [0.92, 5.54, 1.14], "O35": [10.4, 11.09, 2.65], "O36": [4.42, 11.37, 4.52], "O37": [10.81, 5.21, 4.39], "O38": [1.76, 3.09, 3.58], "O39": [4.76, 0.81, 1.92], "O40": [8.69, 3.93, 5.16], "O41": [4.44, 7.04, 6.27], "O42": [0.84, 10.7, 6.16], "O43": [-0.87, 3.77, 2.12], "O44": [10.79, 1.36, 4.8], "O45": [3.03, 5.32, 4.55], "O46": [4.48, 3.01, 3.83], "O47": [6.97, 3.86, 3.37], "O48": [7.43, 1.69, 7.17], "O49": [7.08, 4.29, 7.31], "O50": [3.61, 6.7, 0.73], "O51": [1.58, 7.08, 3.39], "O52": [0.49, 8.33, 1.2], "O53": [8.52, -2.15, 1.88], "O54": [2.6, 1.38, 5.91], "O55": [9.32, 8.7, 5.12], "O56": [7.27, 0.68, 1.59], "O57": [3.28, 9.25, 5.98], "O58": [-0.09, 0.63, 8.6], "O59": [2.0, -0.06, 10.96], "O60": [5.85, 5.12, 1.22], "O61": [8.75, 4.98, 9.45], "O62": [4.89, 2.57, 6.55], "O63": [2.16, 8.43, 9.18], "O64": [5.61, 5.13, 9.49], "O65": [1.75, 2.48, 11.95], "O66": [5.15, 10.12, 0.27], "O67": [11.18, 5.35, 8.0], "O68": [6.61, 9.12, 5.47], "O69": [5.36, 10.92, 7.0], "O70": [6.27, 7.72, 11.27], "O71": [10.48, 8.63, 8.12], "O72": [1.26, 3.57, 6.27], "Zr73": [6.75, 3.14, 5.47], "Zr74": [9.7, 6.71, 8.46], "Zr75": [10.09, 10.6, 4.74], "Zr76": [8.11, 3.04, 8.47], "Zr77": [9.52, 7.8, 0.93], "Zr78": [0.22, 1.96, 2.57], "Zr79": [1.01, 1.56, 10.16], "Zr80": [1.61, 5.07, 3.0], "Zr81": [6.15, 0.06, 3.25], "Zr82": [8.96, -0.27, 1.03], "Zr83": [0.53, 1.47, 6.7], "Zr84": [10.26, 4.59, 0.39], "Zr85": [1.49, 9.95, 1.99], "Zr86": [1.77, 4.26, 8.33], "Zr87": [3.31, 3.48, 5.48], "Zr88": [4.24, 4.82, 10.97], "Zr89": [5.41, 5.53, 7.36], "Zr90": [6.99, 5.89, -0.26], "Zr91": [7.69, 8.39, 3.82], "Zr92": [8.64, 5.02, 3.35], "Zr93": [4.13, 0.97, 7.46], "Zr94": [3.44, 10.21, 9.93], "Zr95": [5.26, 5.06, 3.3], "Zr96": [5.36, 8.72, 6.94], "Zr97": [4.59, 8.38, 1.72], "Zr98": [3.38, 2.28, 2.22], "Zr99": [1.96, 7.23, 10.82], "Zr100": [10.34, 4.45, 6.24], "Zr101": [7.32, 11.15, 6.26], "Zr102": [2.62, 10.86, 4.73], "Zr103": [10.79, 7.36, 4.73], "Zr104": [9.37, 10.25, 8.75], "Zr105": [3.12, 7.51, 4.69], "Zr106": [1.57, 9.12, 7.35], "Zr107": [6.62, 9.15, 9.83], "Zr108": [5.93, 1.19, 10.98], "C109": [1.8, 6.83, 7.76]}}, "gap_in_hse06_ev": 5.15, "gap_in_r2scan_ev": 3.99, "levels": [{"charges": "+4/+3", "above_valence_edge_in_hse06_ev": 4.14, "below_conduction_edge_in_hse06_ev": 1.01, "above_valence_edge_in_r2scan_ev": 3.07}, {"charges": "+3/+2", "above_valence_edge_in_hse06_ev": 1.72, "below_conduction_edge_in_hse06_ev": 3.42, "above_valence_edge_in_r2scan_ev": 0.91}, {"charges": "+2/+1", "above_valence_edge_in_hse06_ev": 4.14, "below_conduction_edge_in_hse06_ev": 1.01, "above_valence_edge_in_r2scan_ev": 3.26}, {"charges": "+1/0", "above_valence_edge_in_hse06_ev": 3.84, "below_conduction_edge_in_hse06_ev": 1.31, "above_valence_edge_in_r2scan_ev": 3.3, "notes_on_hse06": ["Here neither charge is the lowest anywhere in the gap."]}, {"charges": "0/−1", "above_valence_edge_in_hse06_ev": 4.21, "below_conduction_edge_in_hse06_ev": 0.94, "above_valence_edge_in_r2scan_ev": 3.26, "notes_on_hse06": ["Here neither charge is the lowest anywhere in the gap."]}, {"charges": "−1/−2", "above_valence_edge_in_hse06_ev": 3.7, "below_conduction_edge_in_hse06_ev": 1.44, "above_valence_edge_in_r2scan_ev": 2.93}, {"charges": "−2/−3", "above_valence_edge_in_hse06_ev": 5.2, "below_conduction_edge_in_hse06_ev": -0.05, "above_valence_edge_in_r2scan_ev": 4.46, "notes_on_hse06": ["Here it lies above the conduction edge, so charge −3 is at best metastable."]}, {"charges": "−3/−4", "above_valence_edge_in_hse06_ev": 3.36, "below_conduction_edge_in_hse06_ev": 1.78, "above_valence_edge_in_r2scan_ev": 2.62}, {"charges": "+4/+2", "above_valence_edge_in_hse06_ev": 2.93, "below_conduction_edge_in_hse06_ev": 2.21, "above_valence_edge_in_r2scan_ev": 1.99}, {"charges": "+2/0", "above_valence_edge_in_hse06_ev": 3.99, "below_conduction_edge_in_hse06_ev": 1.16, "above_valence_edge_in_r2scan_ev": 3.28}, {"charges": "0/−2", "above_valence_edge_in_hse06_ev": 3.96, "below_conduction_edge_in_hse06_ev": 1.19, "above_valence_edge_in_r2scan_ev": 3.1}, {"charges": "−2/−4", "above_valence_edge_in_hse06_ev": 4.28, "below_conduction_edge_in_hse06_ev": 0.87, "above_valence_edge_in_r2scan_ev": 3.54}, {"charges": "+2/−2", "above_valence_edge_in_hse06_ev": 3.97, "below_conduction_edge_in_hse06_ev": 1.17, "above_valence_edge_in_r2scan_ev": 3.19}], "vertical_levels": [{"from_charge": "+3", "to_charge": "+4", "above_valence_edge_in_hse06_ev": -0.35, "below_conduction_edge_in_hse06_ev": 5.5, "notes_on_hse06": ["Here it lies within the valence band."]}, {"from_charge": "+3", "to_charge": "+2", "above_valence_edge_in_hse06_ev": 4.05, "below_conduction_edge_in_hse06_ev": 1.1}, {"from_charge": "+2", "to_charge": "+3", "above_valence_edge_in_hse06_ev": -0.11, "below_conduction_edge_in_hse06_ev": 5.25, "notes_on_hse06": ["Here it lies within the valence band."]}, {"from_charge": "+2", "to_charge": "+1", "above_valence_edge_in_hse06_ev": 4.98, "below_conduction_edge_in_hse06_ev": 0.16}, {"from_charge": "+1", "to_charge": "+2", "above_valence_edge_in_hse06_ev": 3.0, "below_conduction_edge_in_hse06_ev": 2.14}, {"from_charge": "0", "to_charge": "+1", "above_valence_edge_in_hse06_ev": 2.23, "below_conduction_edge_in_hse06_ev": 2.91}, {"from_charge": "−1", "to_charge": "0", "above_valence_edge_in_hse06_ev": 2.26, "below_conduction_edge_in_hse06_ev": 2.88}, {"from_charge": "−1", "to_charge": "−2", "above_valence_edge_in_hse06_ev": 5.04, "below_conduction_edge_in_hse06_ev": 0.11}, {"from_charge": "−2", "to_charge": "−1", "above_valence_edge_in_hse06_ev": 2.34, "below_conduction_edge_in_hse06_ev": 2.81}, {"from_charge": "−3", "to_charge": "−2", "above_valence_edge_in_hse06_ev": 2.32, "below_conduction_edge_in_hse06_ev": 2.83}, {"from_charge": "−3", "to_charge": "−4", "above_valence_edge_in_hse06_ev": 4.83, "below_conduction_edge_in_hse06_ev": 0.31}, {"from_charge": "−4", "to_charge": "−3", "above_valence_edge_in_hse06_ev": 2.26, "below_conduction_edge_in_hse06_ev": 2.88}], "u_by_charge_in_hse06_ev": {"+3": -2.42, "+2": 2.42, "+1": -0.3, "0": 0.37, "−1": -0.51, "−2": 1.49, "−3": -1.83}, "gained_by_the_glass_itself_in_hse06_ev": 0.01, "gained_by_the_glass_itself_in_r2scan_ev": 0.01, "states_in_hse06": [{"charge": "+4", "unpaired_electrons": 0, "lowest_of_the_charges_tried_at_fermi_levels": "below 2.93 eV", "formation_energy_in_r2scan_ev": -6.95, "correction_included_in_hse06_ev": 0.98, "bonds_of_the_added_C": "O at 1.28, O at 1.28, O at 1.28 Å", "other_minima": [{"uncorrected_energy_over_this_in_hse06_ev": 2.23, "unpaired_electrons": 0}], "unpaired_electrons_tried_in_either_method": [0], "starts": {"HSE06": 2, "r²SCAN": 19}, "largest_force_ev_per_angstrom": 0.015, "relaxed_positions_of_atoms_that_moved_over_0.15_angstrom": {"O3": [5.35, 4.65, 5.36], "O4": [10.71, 6.36, 10.04], "O7": [4.82, 0.65, 9.56], "O9": [6.73, 7.17, 7.31], "O10": [10.21, 1.91, 11.81], "O11": [7.07, 6.44, 3.53], "O12": [7.23, 1.24, 4.81], "O13": [9.13, -0.58, 6.37], "O14": [0.4, 9.35, 3.72], "O15": [7.59, 9.5, 8.28], "O16": [8.31, 7.5, 10.25], "O17": [2.46, 2.13, 8.79], "O19": [9.68, 2.82, 7.22], "O20": [8.25, 10.61, 3.45], "O21": [5.01, 8.82, 9.0], "O22": [7.89, 10.68, 10.48], "O23": [1.28, 7.77, 5.96], "O25": [3.78, 4.01, 7.35], "O26": [9.51, 6.88, 2.96], "O27": [10.38, 10.92, 10.6], "O28": [7.2, 2.89, 10.14], "O30": [9.52, 6.56, 6.34], "O31": [8.73, 5.2, 1.05], "O32": [11.38, 3.27, 9.86], "O34": [0.8, 5.53, 1.04], "O35": [10.62, 11.13, 2.5], "O36": [4.72, 11.41, 4.63], "O37": [11.03, 5.25, 4.67], "O39": [4.88, 0.92, 1.94], "O40": [8.67, 4.05, 4.99], "O41": [4.29, 6.96, 6.43], "O42": [0.96, 10.83, 5.93], "O43": [-0.53, 3.87, 2.54], "O44": [10.62, 1.31, 4.77], "O48": [8.07, 0.87, 8.2], "O49": [7.2, 4.31, 7.11], "O52": [0.38, 8.38, 0.82], "O53": [8.64, -2.36, 1.54], "O54": [2.82, 1.51, 6.01], "O55": [9.13, 8.59, 4.91], "O56": [7.33, 0.94, 1.56], "O58": [0.1, 0.84, 8.21], "O59": [2.22, -0.02, 11.02], "O61": [9.12, 5.03, 9.2], "O62": [6.11, 2.03, 7.04], "O64": [5.66, 5.38, 9.41], "O66": [5.1, 9.92, 0.41], "O67": [11.08, 5.31, 8.17], "O68": [6.79, 9.29, 5.74], "O69": [5.18, 10.84, 7.21], "O70": [6.23, 7.56, 11.52], "O71": [10.32, 9.03, 7.96], "O72": [1.22, 3.61, 6.44], "Zr73": [6.82, 3.2, 5.25], "Zr74": [8.45, 8.29, 6.85], "Zr75": [9.98, 10.57, 4.61], "Zr76": [7.89, 2.84, 8.3], "Zr77": [9.58, 7.34, 0.94], "Zr78": [0.34, 1.93, 2.68], "Zr79": [0.94, 1.33, 10.19], "Zr81": [6.32, 0.14, 3.23], "Zr82": [8.97, -0.19, 1.23], "Zr83": [0.59, 1.57, 6.44], "Zr84": [10.39, 3.91, 0.66], "Zr86": [1.95, 4.02, 8.39], "Zr87": [3.24, 3.56, 5.36], "Zr90": [7.03, 5.76, -0.18], "Zr91": [7.66, 8.42, 3.42], "Zr92": [8.53, 5.01, 3.23], "Zr93": [4.13, 1.17, 7.74], "Zr96": [5.22, 8.75, 6.99], "Zr100": [10.13, 4.6, 6.33], "Zr101": [7.01, 11.38, 6.6], "Zr102": [2.9, 10.92, 4.75], "Zr104": [9.33, 10.69, 8.83], "Zr106": [1.41, 9.28, 7.36], "Zr107": [6.73, 9.05, 10.17], "Zr108": [6.0, 1.46, 11.02], "C109": [-0.67, 5.71, 8.96]}}, {"charge": "+3", "unpaired_electrons": 1, "carriers": "on or beside the defect", "formation_energy_in_r2scan_ev": -3.88, "correction_included_in_hse06_ev": 0.55, "bonds_of_the_added_C": "O at 1.22, O at 1.24 Å", "atoms_with_most_spin": [{"atom": "C109", "spin": 0.67}, {"atom": "O4", "spin": 0.11, "from_the_added_atom_angstrom": 1.2, "bonds": "C at 1.22, Zr at 2.33, Zr at 2.34 Å"}, {"atom": "O67", "spin": 0.11, "from_the_added_atom_angstrom": 1.2, "bonds": "C at 1.24, Zr at 2.27, Zr at 2.33 Å"}], "other_minima": [{"uncorrected_energy_over_this_in_hse06_ev": 0.29, "unpaired_electrons": 1}, {"uncorrected_energy_over_this_in_hse06_ev": 0.37, "unpaired_electrons": 1}], "unpaired_electrons_tried_in_either_method": [1], "starts": {"HSE06": 3, "r²SCAN": 34}, "largest_force_ev_per_angstrom": 0.033, "relaxed_positions_of_atoms_that_moved_over_0.15_angstrom": {"O3": [5.38, 4.67, 5.37], "O4": [10.88, 6.69, 9.91], "O7": [4.62, 0.61, 9.52], "O9": [6.75, 7.13, 7.3], "O10": [10.12, 1.93, 11.67], "O12": [7.28, 1.24, 4.77], "O13": [9.09, -0.58, 6.35], "O14": [0.39, 9.4, 3.7], "O15": [7.58, 9.48, 8.27], "O16": [8.33, 7.44, 10.21], "O17": [2.4, 2.11, 8.68], "O19": [9.82, 2.94, 7.31], "O20": [8.26, 10.59, 3.45], "O21": [5.01, 8.74, 9.03], "O22": [7.84, 10.73, 10.42], "O23": [1.29, 7.75, 5.94], "O25": [3.79, 4.07, 7.34], "O27": [10.33, 10.93, 10.54], "O28": [6.86, 2.53, 10.03], "O30": [9.54, 6.56, 6.3], "O31": [8.72, 5.42, 1.21], "O32": [11.46, 3.33, 9.87], "O34": [0.66, 5.61, 0.97], "O35": [10.58, 11.2, 2.47], "O36": [4.76, 11.36, 4.73], "O41": [4.3, 6.93, 6.44], "O42": [0.95, 10.83, 5.92], "O43": [-0.64, 3.86, 2.41], "O44": [10.63, 1.35, 4.78], "O48": [8.07, 0.97, 8.07], "O49": [7.14, 4.16, 7.21], "O52": [0.41, 8.44, 0.87], "O53": [8.6, -2.33, 1.47], "O54": [2.79, 1.53, 5.95], "O55": [9.15, 8.63, 4.93], "O56": [7.27, 0.87, 1.56], "O58": [0.07, 0.86, 8.18], "O59": [2.17, -0.07, 10.96], "O61": [8.8, 4.37, 9.85], "O62": [5.8, 1.94, 6.78], "O64": [5.7, 5.33, 9.43], "O66": [5.12, 10.0, 0.37], "O67": [11.27, 5.5, 8.09], "O68": [6.79, 9.27, 5.73], "O69": [5.19, 10.76, 7.31], "O70": [6.25, 7.59, 11.55], "O71": [10.3, 9.04, 7.93], "O72": [1.26, 3.68, 6.4], "Zr73": [6.82, 3.17, 5.28], "Zr74": [8.46, 8.29, 6.85], "Zr75": [9.98, 10.62, 4.62], "Zr77": [9.6, 7.41, 0.94], "Zr79": [0.92, 1.34, 10.16], "Zr80": [1.45, 5.08, 2.85], "Zr81": [6.31, 0.12, 3.26], "Zr82": [8.93, -0.18, 1.19], "Zr83": [0.63, 1.61, 6.44], "Zr84": [10.13, 3.91, 0.47], "Zr86": [1.99, 4.04, 8.39], "Zr87": [3.27, 3.6, 5.35], "Zr90": [7.13, 5.68, -0.18], "Zr91": [7.69, 8.43, 3.43], "Zr93": [4.1, 1.14, 7.66], "Zr94": [3.5, 10.08, 9.89], "Zr100": [10.21, 4.61, 6.29], "Zr101": [6.94, 11.4, 6.57], "Zr102": [2.9, 10.9, 4.74], "Zr104": [9.27, 10.74, 8.76], "Zr106": [1.4, 9.28, 7.34], "Zr107": [6.74, 9.03, 10.17], "C109": [-0.36, 6.35, 8.66]}}, {"charge": "+2", "unpaired_electrons": 0, "carriers": "on or beside the defect", "lowest_of_the_charges_tried_at_fermi_levels": "above 2.93 eV and below 3.97 eV", "formation_energy_in_r2scan_ev": -2.97, "correction_included_in_hse06_ev": 0.25, "bonds_of_the_added_C": "O at 1.29, O at 1.29, Zr at 2.41 Å", "other_minima": [{"uncorrected_energy_over_this_in_hse06_ev": 0.5, "unpaired_electrons": 0}, {"uncorrected_energy_over_this_in_hse06_ev": 0.76, "unpaired_electrons": 0}], "unpaired_electrons_tried_in_either_method": [0, 2], "starts": {"HSE06": 4, "r²SCAN": 53}, "largest_force_ev_per_angstrom": 0.014, "relaxed_positions_of_atoms_that_moved_over_0.15_angstrom": {"O1": [3.03, 9.32, 3.34], "O3": [5.35, 4.65, 5.36], "O4": [10.85, 6.57, 9.99], "O7": [4.66, 0.59, 9.56], "O9": [6.77, 7.12, 7.33], "O10": [10.15, 2.0, 11.66], "O12": [7.27, 1.22, 4.7], "O13": [9.25, -0.14, 6.38], "O14": [0.36, 9.42, 3.71], "O15": [7.7, 9.49, 8.23], "O16": [8.26, 7.4, 9.83], "O17": [2.48, 2.18, 8.76], "O19": [9.77, 2.95, 7.32], "O20": [8.28, 10.38, 3.39], "O21": [5.08, 8.8, 9.05], "O22": [7.65, 11.05, 10.34], "O23": [1.26, 7.77, 5.96], "O25": [3.74, 4.14, 7.31], "O26": [9.33, 7.28, 3.03], "O27": [10.26, 11.04, 10.45], "O28": [6.83, 2.62, 10.06], "O30": [9.5, 6.45, 6.29], "O31": [8.71, 5.56, 1.22], "O32": [11.44, 3.35, 9.87], "O34": [0.76, 5.57, 1.0], "O35": [10.56, 11.2, 2.4], "O36": [4.71, 11.42, 4.69], "O37": [10.77, 5.36, 4.42], "O41": [4.35, 6.98, 6.42], "O42": [0.97, 10.83, 5.93], "O43": [-0.64, 3.89, 2.38], "O44": [10.64, 1.36, 4.67], "O45": [2.87, 5.36, 4.57], "O48": [7.95, 1.07, 8.06], "O49": [7.12, 4.18, 7.18], "O52": [0.39, 8.43, 0.9], "O53": [8.53, -2.18, 0.88], "O54": [2.76, 1.54, 5.98], "O55": [9.18, 8.72, 5.3], "O56": [7.31, 0.9, 1.67], "O58": [0.13, 0.94, 8.17], "O61": [8.77, 4.41, 9.89], "O62": [5.74, 1.96, 6.7], "O64": [5.68, 5.31, 9.41], "O66": [5.14, 9.96, 0.42], "O67": [11.2, 5.49, 8.12], "O68": [6.62, 9.45, 5.58], "O69": [5.21, 10.79, 7.32], "O70": [6.35, 7.58, 11.48], "O71": [10.37, 9.12, 8.06], "Zr73": [6.82, 3.17, 5.23], "Zr74": [8.8, 7.72, 7.73], "Zr75": [9.91, 10.61, 4.63], "Zr77": [9.53, 7.53, 0.92], "Zr79": [0.93, 1.38, 10.16], "Zr80": [1.44, 5.1, 2.89], "Zr82": [8.93, -0.15, 1.12], "Zr83": [0.56, 1.57, 6.36], "Zr84": [10.15, 4.02, 0.46], "Zr86": [1.93, 4.09, 8.38], "Zr87": [3.26, 3.58, 5.34], "Zr90": [7.08, 5.69, -0.2], "Zr91": [7.53, 8.42, 4.02], "Zr93": [4.09, 1.15, 7.7], "Zr94": [3.52, 10.07, 9.94], "Zr100": [10.25, 4.57, 6.28], "Zr101": [6.92, 11.46, 6.54], "Zr102": [2.88, 10.9, 4.76], "Zr104": [9.25, 10.9, 8.64], "Zr106": [1.46, 9.3, 7.37], "Zr107": [6.85, 9.14, 10.19], "C109": [-0.43, 6.49, 8.6]}}, {"charge": "+1", "unpaired_electrons": 1, "carriers": "on or beside the defect", "formation_energy_in_r2scan_ev": 0.3, "correction_included_in_hse06_ev": 0.06, "bonds_of_the_added_C": "O at 1.35, O at 1.35, Zr at 2.28 Å", "atoms_with_most_spin": [{"atom": "C109", "spin": 0.46}, {"atom": "Zr74", "spin": 0.15, "from_the_added_atom_angstrom": 2.3, "bonds": "O at 2.04, O at 2.16, O at 2.19, O at 2.21, O at 2.21, C at 2.28, O at 2.81 Å"}], "other_minima": [{"uncorrected_energy_over_this_in_hse06_ev": 0.4, "unpaired_electrons": 1}], "unpaired_electrons_tried_in_either_method": [1], "starts": {"HSE06": 3, "r²SCAN": 48}, "largest_force_ev_per_angstrom": 0.018, "relaxed_positions_of_atoms_that_moved_over_0.15_angstrom": {"O3": [5.36, 4.66, 5.37], "O4": [10.78, 6.38, 10.06], "O7": [4.63, 0.59, 9.56], "O9": [6.78, 7.09, 7.38], "O10": [10.17, 2.01, 11.67], "O11": [7.08, 6.47, 3.84], "O12": [7.27, 1.25, 4.69], "O13": [9.23, -0.14, 6.36], "O14": [0.39, 9.44, 3.69], "O15": [7.72, 9.45, 8.29], "O16": [8.3, 7.41, 9.92], "O17": [2.46, 2.18, 8.73], "O19": [9.78, 2.97, 7.33], "O20": [8.27, 10.42, 3.38], "O21": [5.09, 8.8, 9.07], "O22": [7.63, 11.07, 10.34], "O23": [1.28, 7.8, 5.95], "O25": [3.73, 4.16, 7.32], "O26": [9.36, 7.28, 3.02], "O27": [10.24, 11.06, 10.44], "O28": [6.79, 2.59, 10.0], "O30": [9.55, 6.51, 6.25], "O31": [8.7, 5.56, 1.26], "O32": [11.45, 3.35, 9.88], "O34": [0.8, 5.58, 1.05], "O35": [10.56, 11.21, 2.39], "O36": [4.73, 11.41, 4.7], "O37": [10.79, 5.36, 4.43], "O41": [4.37, 6.99, 6.43], "O42": [0.98, 10.83, 5.92], "O43": [-0.63, 3.91, 2.38], "O44": [10.65, 1.37, 4.66], "O48": [7.93, 1.08, 8.04], "O49": [7.1, 4.15, 7.21], "O52": [0.38, 8.43, 0.88], "O53": [8.54, -2.15, 0.89], "O54": [2.77, 1.53, 5.97], "O55": [9.2, 8.76, 5.24], "O56": [7.3, 0.93, 1.66], "O58": [0.13, 0.94, 8.15], "O61": [8.72, 4.36, 9.97], "O62": [5.7, 1.96, 6.67], "O64": [5.68, 5.31, 9.44], "O66": [5.13, 9.97, 0.43], "O67": [11.28, 5.48, 8.08], "O68": [6.64, 9.44, 5.59], "O69": [5.23, 10.78, 7.34], "O70": [6.34, 7.58, 11.5], "O71": [10.39, 9.17, 8.06], "Zr73": [6.83, 3.19, 5.24], "Zr74": [8.88, 7.65, 7.8], "Zr75": [9.93, 10.63, 4.61], "Zr77": [9.53, 7.52, 0.9], "Zr79": [0.92, 1.39, 10.14], "Zr80": [1.45, 5.1, 2.93], "Zr82": [8.93, -0.12, 1.11], "Zr83": [0.57, 1.59, 6.36], "Zr84": [10.18, 4.1, 0.45], "Zr86": [1.9, 4.12, 8.37], "Zr87": [3.28, 3.58, 5.36], "Zr90": [7.08, 5.68, -0.17], "Zr91": [7.55, 8.44, 4.0], "Zr92": [8.66, 5.18, 3.4], "Zr93": [4.08, 1.15, 7.71], "Zr94": [3.52, 10.06, 9.93], "Zr100": [10.28, 4.62, 6.34], "Zr101": [6.9, 11.47, 6.51], "Zr102": [2.89, 10.89, 4.75], "Zr104": [9.24, 10.9, 8.62], "Zr106": [1.44, 9.3, 7.37], "Zr107": [6.87, 9.14, 10.22], "C109": [-0.46, 6.45, 8.59]}}, {"charge": "0", "unpaired_electrons": 0, "carriers": "on or beside the defect", "formation_energy_in_r2scan_ev": 3.59, "bonds_of_the_added_C": "O at 1.44, O at 1.45, Zr at 2.34, Zr at 2.36 Å", "other_minima": [{"uncorrected_energy_over_this_in_hse06_ev": 0.49, "unpaired_electrons": 0}], "unpaired_electrons_tried_in_either_method": [0, 2], "starts": {"HSE06": 2, "r²SCAN": 57}, "largest_force_ev_per_angstrom": 0.025, "relaxed_positions_of_atoms_that_moved_over_0.15_angstrom": {"O4": [10.78, 6.56, 10.54], "O6": [2.83, 10.63, 8.0], "O9": [6.74, 7.02, 7.4], "O10": [9.99, 0.89, 10.42], "O12": [6.96, 1.27, 5.01], "O13": [9.55, -0.19, 6.5], "O14": [0.45, 9.47, 3.62], "O15": [7.68, 9.48, 8.13], "O16": [8.16, 7.4, 9.85], "O19": [10.06, 2.6, 7.44], "O21": [5.05, 8.86, 8.96], "O22": [7.4, 11.05, 10.36], "O23": [1.34, 7.87, 6.0], "O24": [4.2, 2.78, 0.29], "O27": [9.35, 9.57, 10.53], "O28": [7.13, 2.71, 10.17], "O30": [9.71, 6.49, 6.19], "O32": [11.4, 3.34, 10.07], "O35": [10.34, 11.39, 2.41], "O36": [4.51, 11.57, 4.52], "O39": [4.88, 0.94, 1.89], "O41": [4.3, 6.99, 6.54], "O42": [0.97, 10.69, 5.87], "O48": [7.94, 0.99, 7.97], "O49": [6.93, 3.88, 7.33], "O52": [0.35, 8.54, 1.02], "O56": [7.35, 0.85, 1.69], "O57": [3.63, 9.25, 5.77], "O58": [0.42, 0.2, 8.28], "O59": [2.06, -0.12, 10.83], "O61": [8.97, 4.68, 9.61], "O64": [5.59, 5.34, 9.48], "O65": [1.65, 2.3, 11.93], "O66": [5.03, 9.94, 0.35], "O67": [10.85, 5.18, 8.22], "O69": [5.47, 10.9, 7.1], "O70": [6.38, 7.67, 11.51], "O71": [10.25, 8.85, 8.07], "Zr73": [6.67, 3.21, 5.3], "Zr74": [8.74, 7.41, 7.75], "Zr76": [8.24, 2.95, 8.48], "Zr78": [0.3, 2.08, 2.71], "Zr79": [1.04, 1.45, 10.03], "Zr83": [0.63, 1.41, 6.58], "Zr90": [7.0, 5.74, -0.13], "Zr94": [3.51, 10.07, 9.89], "Zr101": [7.4, 11.03, 6.33], "Zr102": [2.79, 10.83, 4.67], "Zr104": [9.25, 10.78, 8.81], "Zr106": [1.23, 9.31, 7.46], "Zr107": [6.75, 9.14, 10.05], "C109": [-1.51, 5.39, 8.21]}}, {"charge": "−1", "unpaired_electrons": 1, "carriers": "on or beside the defect", "formation_energy_in_r2scan_ev": 6.86, "correction_included_in_hse06_ev": 0.01, "bonds_of_the_added_C": "O at 1.40, Zr at 2.29, Zr at 2.38, Zr at 2.46 Å", "atoms_with_most_spin": [{"atom": "C109", "spin": 0.66}], "other_minima": [{"uncorrected_energy_over_this_in_hse06_ev": 0.34, "unpaired_electrons": 1}], "unpaired_electrons_tried_in_either_method": [1, 3], "starts": {"HSE06": 2, "r²SCAN": 52}, "largest_force_ev_per_angstrom": 0.037, "relaxed_positions_of_atoms_that_moved_over_0.15_angstrom": {"O1": [3.04, 9.43, 3.08], "O4": [10.8, 6.51, 10.46], "O6": [2.79, 10.61, 7.97], "O9": [6.69, 7.11, 7.34], "O10": [9.94, 0.95, 10.51], "O12": [7.1, 1.19, 4.98], "O13": [9.49, -0.16, 6.44], "O14": [0.45, 9.48, 3.62], "O15": [7.66, 9.48, 8.18], "O16": [8.18, 7.52, 9.96], "O20": [8.23, 10.67, 3.57], "O21": [4.99, 8.87, 8.93], "O22": [7.47, 10.94, 10.42], "O23": [1.32, 7.95, 6.0], "O24": [4.21, 2.77, 0.32], "O25": [3.61, 4.42, 7.33], "O27": [9.69, 9.65, 10.65], "O28": [7.06, 2.65, 10.19], "O30": [9.59, 6.57, 6.21], "O35": [10.47, 11.35, 2.33], "O36": [4.52, 11.55, 4.52], "O40": [8.58, 4.06, 5.25], "O41": [4.28, 6.98, 6.58], "O42": [0.94, 10.7, 5.87], "O48": [7.94, 0.97, 8.09], "O49": [6.82, 3.74, 7.33], "O53": [8.27, -2.31, 1.66], "O55": [9.22, 8.79, 5.05], "O56": [7.29, 0.87, 1.65], "O57": [3.68, 9.23, 5.69], "O58": [0.35, 0.26, 8.29], "O59": [2.02, -0.1, 10.8], "O61": [8.8, 4.71, 9.71], "O62": [4.92, 2.37, 6.38], "O64": [5.61, 5.35, 9.49], "O65": [1.64, 2.35, 11.9], "O66": [4.99, 9.98, 0.35], "O67": [11.51, 5.43, 7.79], "O68": [6.71, 9.35, 5.51], "O69": [5.4, 10.92, 7.17], "O70": [6.19, 7.63, 11.44], "O71": [10.2, 8.88, 8.12], "Zr73": [6.69, 3.17, 5.28], "Zr74": [8.68, 7.43, 7.8], "Zr75": [10.04, 10.63, 4.58], "Zr78": [0.31, 2.08, 2.68], "Zr82": [8.81, -0.34, 1.19], "Zr83": [0.56, 1.44, 6.54], "Zr90": [6.99, 5.8, -0.11], "Zr100": [10.27, 4.55, 6.51], "Zr101": [7.34, 11.12, 6.54], "Zr102": [2.78, 10.83, 4.65], "Zr104": [9.27, 10.74, 8.96], "Zr105": [3.11, 7.41, 4.91], "Zr106": [1.16, 9.34, 7.48], "Zr107": [6.64, 9.12, 10.09], "C109": [-2.07, 5.35, 8.24]}}, {"charge": "−2", "unpaired_electrons": 0, "carriers": "on or beside the defect", "lowest_of_the_charges_tried_at_fermi_levels": "above 3.97 eV and below 4.28 eV", "formation_energy_in_r2scan_ev": 9.79, "correction_included_in_hse06_ev": 0.16, "bonds_of_the_added_C": "O at 1.48, Zr at 2.20, Zr at 2.29, Zr at 2.39, Zr at 2.73 Å", "unpaired_electrons_tried_in_either_method": [0, 2], "starts": {"HSE06": 2, "r²SCAN": 36}, "largest_force_ev_per_angstrom": 0.028, "relaxed_positions_of_atoms_that_moved_over_0.15_angstrom": {"O1": [3.03, 9.43, 3.11], "O4": [10.81, 6.53, 10.5], "O6": [2.76, 10.63, 7.99], "O9": [6.73, 7.11, 7.3], "O10": [9.94, 0.96, 10.56], "O12": [7.09, 1.18, 4.98], "O13": [9.46, -0.16, 6.46], "O14": [0.46, 9.5, 3.67], "O15": [7.64, 9.45, 8.23], "O16": [8.19, 7.51, 10.03], "O20": [8.23, 10.68, 3.58], "O21": [4.97, 8.87, 8.94], "O22": [7.46, 10.94, 10.46], "O23": [1.33, 7.95, 6.03], "O24": [4.18, 2.78, 0.32], "O25": [3.63, 4.4, 7.34], "O27": [9.66, 9.66, 10.68], "O28": [6.99, 2.76, 10.22], "O30": [9.62, 6.59, 6.29], "O32": [11.47, 3.4, 10.03], "O33": [5.91, 9.41, 2.97], "O34": [1.02, 5.54, 1.29], "O35": [10.46, 11.35, 2.37], "O36": [4.5, 11.55, 4.51], "O40": [8.56, 4.09, 5.26], "O41": [4.32, 6.97, 6.59], "O42": [0.92, 10.71, 5.91], "O45": [2.99, 5.29, 4.7], "O48": [7.91, 0.96, 8.13], "O49": [6.76, 3.66, 7.26], "O50": [3.5, 6.69, 0.84], "O51": [1.61, 7.11, 3.56], "O53": [8.27, -2.32, 1.7], "O56": [7.28, 0.89, 1.67], "O57": [3.68, 9.22, 5.72], "O58": [0.31, 0.27, 8.32], "O61": [9.04, 4.58, 9.84], "O62": [4.89, 2.34, 6.34], "O64": [5.51, 5.42, 9.45], "O65": [1.64, 2.35, 11.94], "O66": [4.98, 10.01, 0.37], "O67": [11.45, 5.4, 7.88], "O68": [6.7, 9.37, 5.52], "O69": [5.37, 10.91, 7.19], "O70": [6.15, 7.65, 11.45], "O71": [10.18, 8.87, 8.15], "Zr73": [6.67, 3.17, 5.26], "Zr74": [8.68, 7.37, 7.9], "Zr75": [10.03, 10.64, 4.61], "Zr78": [0.32, 2.07, 2.72], "Zr80": [1.61, 5.14, 3.15], "Zr82": [8.81, -0.34, 1.22], "Zr84": [10.4, 4.58, 0.45], "Zr89": [5.51, 5.39, 7.36], "Zr90": [7.14, 5.64, -0.31], "Zr100": [10.25, 4.57, 6.53], "Zr101": [7.31, 11.15, 6.58], "Zr102": [2.76, 10.82, 4.68], "Zr104": [9.23, 10.74, 9.0], "Zr105": [3.13, 7.41, 4.93], "Zr106": [1.14, 9.34, 7.51], "Zr107": [6.62, 9.1, 10.14], "C109": [-2.39, 5.3, 8.42]}}, {"charge": "−3", "unpaired_electrons": 1, "carriers": "on or beside the defect", "formation_energy_in_r2scan_ev": 14.25, "correction_included_in_hse06_ev": 0.45, "bonds_of_the_added_C": "Zr at 2.08, Zr at 2.12, Zr at 2.35 Å", "atoms_with_most_spin": [{"atom": "C109", "spin": 0.7}], "unpaired_electrons_tried_in_either_method": [1], "starts": {"HSE06": 2, "r²SCAN": 41}, "largest_force_ev_per_angstrom": 0.044, "relaxed_positions_of_atoms_that_moved_over_0.15_angstrom": {"O4": [10.71, 6.48, 10.37], "O16": [8.37, 7.54, 9.99], "O22": [7.77, 10.69, 10.23], "O23": [1.45, 7.69, 5.89], "O28": [7.1, 2.13, 9.81], "O30": [9.8, 6.62, 6.28], "O31": [8.65, 5.79, 1.34], "O40": [8.61, 4.08, 5.32], "O48": [7.55, 1.76, 7.03], "O49": [6.72, 4.09, 7.43], "O61": [8.55, 4.26, 10.33], "O64": [5.68, 5.25, 9.58], "O67": [8.94, 5.04, 7.99], "O71": [10.5, 8.8, 8.11], "Zr74": [9.79, 6.8, 8.35], "Zr84": [10.17, 4.46, 0.47], "Zr90": [7.1, 5.76, -0.09], "Zr92": [8.64, 5.09, 3.51], "Zr100": [10.35, 4.56, 6.43], "C109": [0.69, 5.95, 7.78]}}, {"charge": "−4", "unpaired_electrons": 0, "carriers": "on or beside the defect", "lowest_of_the_charges_tried_at_fermi_levels": "above 4.28 eV", "formation_energy_in_r2scan_ev": 16.87, "correction_included_in_hse06_ev": 0.8, "bonds_of_the_added_C": "Zr at 2.09, Zr at 2.11, Zr at 2.29, Zr at 2.50 Å", "unpaired_electrons_tried_in_either_method": [0], "starts": {"HSE06": 1, "r²SCAN": 26}, "largest_force_ev_per_angstrom": 0.047, "relaxed_positions_of_atoms_that_moved_over_0.15_angstrom": {"O1": [3.07, 9.2, 3.39], "O2": [2.69, 4.97, 9.99], "O4": [10.56, 6.4, 10.49], "O7": [4.43, 0.87, 9.46], "O11": [7.15, 6.49, 3.85], "O14": [0.62, 9.51, 3.8], "O19": [10.0, 2.59, 7.3], "O22": [7.9, 10.7, 10.17], "O23": [1.44, 7.75, 5.81], "O24": [4.49, 2.77, 0.48], "O28": [7.19, 2.07, 9.77], "O29": [3.09, 9.32, 0.96], "O30": [9.97, 6.48, 6.32], "O31": [8.61, 5.74, 1.36], "O34": [0.84, 5.37, 1.15], "O43": [-1.01, 3.6, 2.21], "O48": [7.52, 1.77, 7.01], "O49": [6.94, 4.22, 7.41], "O50": [3.49, 6.78, 0.57], "O52": [0.62, 8.25, 1.08], "O60": [5.88, 5.24, 1.37], "O61": [8.46, 4.29, 10.27], "O63": [2.22, 8.64, 9.49], "O64": [5.69, 5.25, 9.58], "O66": [5.28, 10.23, 0.1], "O67": [9.45, 4.86, 8.06], "O71": [10.55, 8.77, 8.09], "O72": [1.26, 3.73, 6.29], "Zr74": [10.1, 6.73, 8.42], "Zr76": [8.26, 3.12, 8.43], "Zr84": [10.08, 4.33, 0.49], "Zr86": [1.76, 4.49, 8.3], "Zr88": [4.35, 4.88, 11.07], "Zr90": [7.12, 5.84, -0.11], "Zr99": [1.77, 6.86, 10.42], "Zr106": [1.64, 8.89, 7.52], "C109": [1.23, 6.53, 8.22]}}]}